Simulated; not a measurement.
{"formula": "PbSc2NpO8", "space_group": "Cmmm", "property": "orbital make-up of the electronic states", "method": {"name": "r²SCAN, with Löwdin's projections of the states", "program": "our DFT code", "known_error": "In our tests on 61 crystals, our DFT code and VASP agreed within 0.05 eV on a centre and 1 point on a share nine times in ten, but another choice of orbitals often changes a share by 10 to 60% of itself, and typically moves a centre by 0.1 eV, or by 0.3 for an early metal's d and 0.7 for a metal's p."}, "notes": ["Our DFT code projects the states on free atoms' orbitals, made orthogonal by Löwdin's method, and our own script averages over energy, so counts and shares are approximate.", "A shell's centre is the mean energy of the middle 80% of its filled states, over all its element's atoms, and its marks are the means around their 10% and 90% points. Its count includes its share of the bonds, so a formally empty shell has one too.", "What a shell has below the lowest energy that is counted, as in the 2s bands of N, O and F, is left out, so its count can be short.", "Energies are from the valence-band top, and states are counted down to −12 eV, or −17 for Pb 6s. A shell may have gaps between its marks, so its centre is a mean and needn't be a level. Weight in a distant band can pull a mark far out, and the centre too.", "In reality the 5f states of Np are much changed by spin–orbit coupling and by correlation, which are left out, so their figures are only a rough guide.", "The shares of the highest filled and the lowest empty state are means over any states that are degenerate with them. Those within 0.3 eV can differ, since a flatter band nearby can outweigh that state.", "The rest of the states lies in shells that aren't named, such as most elements' outer s, or in no orbital, as between the atoms. Most metals' empty p shells aren't projected on, so their neighbours' counts and shares take in part of that weight.", "The d shells of Sc and Np are wide enough to take in part of the neighbours' states, so their weight in the filled states can be too high.", "These states are calculated without spin–orbit coupling, which would split Pb 6p.", "The remaining notes are on the crystal's structure and ground state.", "A partly filled 5f shell has several states in r²SCAN, and a calculation can end in one that is up to 0.1 eV per atom above the lowest, with another gap and another ranking of the magnetic orders.", "The ground state's moments on neptunium are the spins alone, without the orbital moments that spin–orbit coupling brings. The real moments on neptunium, and their order, may be quite different, or they may vanish.", "r²SCAN puts the filled 5f levels of neptunium too high and the empty ones too low, so the real gap may be much wider than r²SCAN's, as it was by 1.5 to 2 eV in our tests of three dioxides.", "r²SCAN can choose the wrong magnetic order, or give one to a crystal that really has none."], "values": {"filled_shells": {"Pb 6s": {"electrons_per_atom": 0.9, "centre_eV": -7.37, "lower_mark_eV": -9.4, "upper_mark_eV": -6.0}, "Pb 6p": {"electrons_per_atom": 0.8, "centre_eV": -3.83, "lower_mark_eV": -4.6, "upper_mark_eV": -2.2}, "Sc 3d": {"electrons_per_atom": 1.1, "centre_eV": -2.88, "lower_mark_eV": -4.3, "upper_mark_eV": -1.4}, "Np 6d": {"electrons_per_atom": 1.6, "centre_eV": -3.71, "lower_mark_eV": -5.0, "upper_mark_eV": -2.0}, "Np 5f": {"electrons_per_atom": 3.6, "centre_eV": -1.64, "lower_mark_eV": -3.4, "upper_mark_eV": 0.0}, "O 2p": {"electrons_per_atom": 4.8, "centre_eV": -2.39, "lower_mark_eV": -4.3, "upper_mark_eV": -0.9}}, "shares_within_0.3_eV_of_the_valence_band_top_percent": {"Np 5f": 95, "O 2p": 5}, "shares_within_0.3_eV_of_the_conduction_band_bottom_percent": {"Np 5f": 57, "Pb 6s": 17, "O 2p": 14, "Sc 3d": 5, "Np 6d": 1, "the rest": 5}, "shares_of_the_highest_filled_state_percent": {"Np 5f": 93, "O 2p": 7}, "shares_of_the_lowest_empty_state_percent": {"Np 5f": 56, "Pb 6s": 19, "O 2p": 12, "Sc 3d": 6, "the rest": 7}}, "structure": {"cell": {"a": 6.728, "b": 6.979, "c": 6.669}, "sites": [["Pb", "2a", 0, 0, 0], ["Sc", "4l", 0, 0.5, 0.2457], ["Np", "2d", 0, 0, 0.5], ["O", "4g", 0.3078, 0, 0], ["O", "4h", 0.3004, 0, 0.5], ["O", "8n", 0, 0.1986, 0.2644]], "relaxed_in": "r²SCAN", "starting_structure": "a calculated one from the Alexandria database"}, "ground_state": {"method": "r²SCAN", "program": "our DFT code", "energy_above_hull_meV_per_atom": 41, "magnetic_order": "antiferromagnetic"}, "run_times": {"this_property": ["Our DFT code, r²SCAN single point with density of states (24 atoms, 60 k-points, 648-point k-mesh for the density of states, spin-polarised): 86 s on 16 vCPUs (Intel Xeon)."]}}